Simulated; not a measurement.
{"formula": "Ti3FeCo2", "space_group": "P-3m1", "property": "electric field gradients and quadrupole couplings", "method": {"name": "r²SCAN", "program": "dft", "known_error": "In our tests on 74 crystals, none a known magnet or with a U, 83 quadrupole couplings lay typically 10% from the measured ones, but small ones can be far off, and in four salts with nearly degenerate d orbitals Fe's Mössbauer splittings were mostly 1.6 to 3 times too large."}, "notes": ["The gradients are for atoms at rest. Vzz is the tensor's principal value of largest size. A coupling is the size of eQVzz/h, for the isotope's tabulated quadrupole moment Q (Stone, IAEA, INDC(NDS)-0833, 2021). A site's number counts its element's sites in the structure's order.", "The gradients are those of the magnetic state, whose order, uneven filling of the orbitals or slight distortion can give a site a gradient or an asymmetry that the structure's symmetry forbids. Where it makes a site's atoms differ, the largest is given. An NQR line leaves out the hyperfine field of that order, which would split it.", "The remaining notes are on the crystal's structure and ground state.", "r²SCAN can give a metal moments that are too large, or that the real one lacks, and can choose the wrong order."], "caution": "Some of these results are doubtful; see the notes after them.", "structure": {"cell": {"a": 4.218, "c": 10.336}, "sites": [["Ti", "2c", 0, 0, 0.2479], ["Ti", "2d", "1/3", "2/3", 0.0832], ["Ti", "2d", "1/3", "2/3", 0.5855], ["Fe", "2d", "1/3", "2/3", 0.8329], ["Co", "1a", 0, 0, 0], ["Co", "1b", 0, 0, 0.5], ["Co", "2d", "1/3", "2/3", 0.3347]], "relaxed_in": "r²SCAN", "starting_structure": "a calculated one from the Alexandria database"}, "values": {"sites": {"Ti1": {"Vzz_1e21_V_per_m2": 0.23, "asymmetry": 0.0, "isotope": "49Ti", "quadrupole_coupling_size_MHz": 1.38, "highest_NQR_line_MHz": 0.296}, "Ti2": {"Vzz_1e21_V_per_m2": 0.29, "asymmetry": 0.0, "isotope": "49Ti", "quadrupole_coupling_size_MHz": 1.72, "highest_NQR_line_MHz": 0.369}, "Ti3": {"Vzz_1e21_V_per_m2": -0.48, "asymmetry": 0.0, "isotope": "49Ti", "quadrupole_coupling_size_MHz": 2.85, "highest_NQR_line_MHz": 0.611}, "Fe": {"Vzz_1e21_V_per_m2": 0.06, "asymmetry": 0.0}, "Co1": {"Vzz_1e21_V_per_m2": 0.14, "asymmetry": 0.0, "Vzz_axis": "along c (towards a neighbouring Ti)", "isotope": "59Co", "quadrupole_coupling_size_MHz": 1.4, "highest_NQR_line_MHz": 0.299}, "Co2": {"Vzz_1e21_V_per_m2": -0.14, "asymmetry": 0.0, "Vzz_axis": "along c (towards a neighbouring Ti)", "isotope": "59Co", "quadrupole_coupling_size_MHz": 1.47, "highest_NQR_line_MHz": 0.314}, "Co3": {"Vzz_1e21_V_per_m2": -0.1, "asymmetry": 0.0, "Vzz_axis": "along c (towards a neighbouring Ti)", "isotope": "59Co", "quadrupole_coupling_size_MHz": 0.976, "highest_NQR_line_MHz": 0.209}}}, "ground_state": {"method": "r²SCAN", "program": "dft", "energy_above_hull_meV_per_atom": 0, "magnetic_order": "ferrimagnetic"}, "notes_on_the_results": {"notes": ["At Co1, a coarser mesh of k-points changes the gradient by 15%.", "At Co2, a coarser mesh of k-points changes the gradient by 10%.", "At Co3, a coarser mesh of k-points changes the gradient by 20%.", "By Löwdin's projections, Co1's d orbitals hold 7.80 electrons, and dxy + dx²−y² − (dxz + dyz)/2 − dz² is +0.01, with z along the axis of Vzz; Co2's d orbitals hold 7.80 electrons, and dxy + dx²−y² − (dxz + dyz)/2 − dz² is −0.01, with z along the axis of Vzz; Co3's d orbitals hold 7.80 electrons, and dxy + dx²−y² − (dxz + dyz)/2 − dz² is 0.00, with z along the axis of Vzz. These counts move charge from anions to cations, so they compare only between sites with like neighbours, and to about 0.03 electron. A positive imbalance makes Vzz more positive, but uneven p orbitals, which aren't counted, often outweigh it.", "At Ti1, Ti2, Ti3 and Fe, a coarser mesh of k-points may change the gradient by up to a quarter, or by 0.04 × 10²¹ V/m² where it is small."]}, "run_times": {"this_property": ["r²SCAN single point with electric field gradients, 2 runs (12 atoms, spin-polarised): 40 s (576 k-points) and 53 s (1,125 k-points) on 16 vCPUs (AMD EPYC).", "r²SCAN single point (12 atoms, 576 k-points, spin-polarised): 42 s on 16 vCPUs (AMD EPYC).", "Together these used 36 vCPU-minutes."]}}